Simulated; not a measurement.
{"formula": "CsGeB3O7", "space_group": "Pna2_1", "property": "the gap and the moments in a hybrid functional", "method": {"name": "a hybrid functional, starting from the crystal as relaxed in r²SCAN", "program": "dft", "settings": {"hybrid": "PBE0"}, "run_in": "PBE0", "as_run": ["The DFT code calculated the crystal as relaxed in r²SCAN, with no atom moved, in PBE0, which has 25% exact exchange at every range, with the rest of exchange and correlation from PBE."], "in_general": "Bands and any moments are made self-consistent in the hybrid from the ground state's magnetic order, with atoms held and without spin–orbit coupling. The less a crystal screens, the more exact exchange it needs. In our tests against 125 nonmagnetic solids' measured gaps, HSE06 was mostly nearer where PBE0 gave under 5 eV, which averaged 0.5 too wide. PBE0 was nearer above. Beyond 6.5 eV both fell short. The DFT code gives the levels and the moments, and our own scripts find the band edges among them."}, "notes": ["The DFT code calculated the crystal as relaxed in r²SCAN, with no atom moved, in PBE0, which has 25% exact exchange at every range, with the rest of exchange and correlation from PBE."], "structure": {"cell": {"a": 9.58, "b": 9.855, "c": 7.018}, "sites": [["Cs", "4a", 0.0035, 0.1723, 0], ["Ge", "4a", 0.2275, 0.3891, 0.4876], ["B", "4a", 0.0411, 0.718, 0.9531], ["B", "4a", 0.1517, 0.5644, 0.1919], ["B", "4a", 0.1733, 0.509, 0.8612], ["O", "4a", 0.0744, 0.6741, 0.1477], ["O", "4a", 0.0932, 0.6159, 0.8129], ["O", "4a", 0.1043, 0.8507, 0.9147], ["O", "4a", 0.1095, 0.2625, 0.4307], ["O", "4a", 0.1856, 0.5459, 0.3802], ["O", "4a", 0.1997, 0.4767, 0.0523], ["O", "4a", 0.2356, 0.4222, 0.7346]], "relaxed_in": "r²SCAN", "starting_structure": "a measured one from the Crystallography Open Database"}, "values": {"band_gap_by_PBE0_in_eV": 7.48}, "notes_on_the_results": {"notes": ["Band gap (PBE0): 7.48 eV, direct, at Γ. r²SCAN's own gap is 5.52 eV, and direct."]}, "run_times": {"this_calculation": ["PBE0 single point with band energies (48 atoms, 12 k-points, bands at 6 k-points): 57 s on 32 vCPUs (Intel Xeon)."]}}